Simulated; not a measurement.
{"formula": "La2Pd4Si3P", "space_group": "P4mm", "property": "optical response and colour of a metal", "method": {"name": "r²SCAN", "program": "dft", "known_error": "In our tests on 21 metals, its reflectance near 633 nm missed the measured one by 4 percentage points in the median, but by 19 to 28 in copper, TiN and AuAl₂, and in an earlier test by 38 in VN."}, "notes": ["The spectrum is that of independent particles, without local fields or spin–orbit coupling. The free electrons' damping isn't calculated, but taken as 0.1 eV. The transitions between bands are smeared by 0.1 eV, and their lifetimes, which would smooth peaks and dips, are left out.", "A reflectance is a flat surface's at normal incidence, and the colour is that of its mirror reflection in daylight. They and ε are means over polarisations. The film is free-standing and has that mean ε, and the sunlight is AM1.5G. The sphere is far smaller than the wavelength, and a value for a range is a mean over photon energy.", "r²SCAN misplaces the f levels of La, so the transitions from or to them are unreliable.", "The lowest plasmon is taken as the first energy at which ε₁ rises through zero with an ε₂ under 2, or under 5 if that zero is sharp. The strongest peak of energy loss can lie far higher. Over 8 eV ε₁ often grazes zero, so the plasmon can be many eV wide, and another zero could have counted. Its energy hasn't been tested against measurement."], "values": {"unscreened_plasma_energy_of_free_electrons_eV": 4.6, "least_unscreened_plasma_energy_over_polarisations_eV": 4.15, "polarisation_of_plasmon_and_onset": "along c", "lowest_plasmon_eV": 14.67, "interband_onset_eV": null, "reflectance_percent": {"450 nm": 41, "550 nm": 43, "633 nm": 45, "650 nm": 46}, "permittivity_at_633_nm": {"ε1": 0.27, "ε2": 11}, "interband_ε2": {"0.5 eV": 39, "0.75 eV": 34, "1 eV": 23, "1.25 eV": 16, "1.5 eV": 12, "2 eV": 11, "3 eV": 8.6, "5 eV": 8.4}, "colour_CIELAB": {"L*": 72, "a*": 0, "b*": 2, "C*": 2}, "sunlight_absorbed_by_an_opaque_piece_percent": 46, "daylight_through_a_10_nm_film_percent": 38, "width_of_hyperbolic_range_eV": 0.0, "absorption_of_a_small_sphere_in_water_um2_per_um3": {"400 to 700 nm": 21, "700 to 1350 nm": 8.3}, "mean_interband_ε2_from_800_to_2500_nm": 24}, "structure": {"cell": {"a": 4.262, "c": 9.975}, "sites": [["La", "1a", 0, 0, 0], ["La", "1b", 0.5, 0.5, 0.4932], ["Pd", "2c", 0.5, 0, 0.2447], ["Pd", "2c", 0.5, 0, 0.748], ["Si", "1a", 0, 0, 0.3759], ["Si", "1a", 0, 0, 0.6161], ["Si", "1b", 0.5, 0.5, 0.8718], ["P", "1b", 0.5, 0.5, 0.1057]], "relaxed_in": "r²SCAN", "starting_structure": "a calculated one, made by putting other elements into a structure from the Materials Project or the Crystallography Open Database and relaxing it with the learned potential PET-OMat"}, "ground_state": {"method": "r²SCAN", "program": "dft", "energy_above_hull_meV_per_atom": 39, "magnetic_order": "none"}, "notes_on_the_results": {"notes": ["The free electrons' plasma energy is 4.60 eV (4.2 across c and 5.4 along c). The plasmon is given for light polarised along c, where the crystal conducts best. That polarisation's ε₁ first rises through zero at 2.84 eV, but with an ε₂ of 6.7 that is too damped to count as a plasmon. The lowest zero that is sharp, or has little loss, is the plasmon at 14.67 eV.", "For light polarised along c, the ε₂ of the transitions between bands is already over 1 at 0.3 eV, the lowest energy that is looked at, so no onset is given. A clear window, in which it stays under 1 just above the plasmon, is looked for only where the plasmon lies under 5 eV.", "At 633 nm, by axis, ε is 2.0 + 12i across c and −3.2 + 10i along c. Depending on the polarisation, it reflects 42% across c and 50% along c, a contrast of 8 points.", "The absorption of a small sphere of it in water has no strong, clear peak between 0.5 and 5 eV, but rises to 44 μm² per μm³ by 5 eV. The sphere's plasmon needs ε₁ near −3.5 and a small ε₂.", "From 1.62 eV to 2.83 eV, ε₁ is negative for one polarisation and positive for another, and that is the widest of several such stretches. But to count as hyperbolic it has to be larger in size than ε₂ in both, and no such range is 0.05 eV wide. Within that stretch it comes nearest at 2.06 eV, where ε is 2.9 + 11i across c and −2.5 + 10i along c."]}, "run_times": {"this_property": ["r²SCAN single point with independent-particle optics (10 atoms, 294 k-points, 147-point k-mesh for the optics, 156 bands, k·p interpolation between the k-points): 86 s on 4 vCPUs (AMD EPYC)."]}}